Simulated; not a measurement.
{"formula": "ScZr2Rh5", "space_group": "Pbam", "property": "relaxed structure and formation energy", "method": {"name": "r²SCAN", "program": "dft", "known_error": "On alloys and other crystals with few anions or none in our tests, it missed measured formation enthalpies by 0.05 eV per atom and volumes by 1.5% on average. Its competing phases and elements may have used any of our builds. Put on one zero, their energies agreed within 0.13 meV per atom in nine of ten, but about one magnetic run in fifty ended in another state."}, "notes": ["A learned potential took the relaxation's first steps, and DFT finished it. No distortion of lower symmetry was looked for, except any that an order of spins or orbitals brings, so the crystal may be unstable against one.", "The hull is built from a list of measured and predicted phases of these elements, in the same method. Most of those were relaxed by a learned potential and then loosely by DFT, which in a few left the potential's cell as it was.", "In our tests the cohesive energies of 22 transition metals missed by 0.4 eV per atom on average, and a compound carries its elements' errors in proportion.", "The states at the Fermi level are averaged over about 0.1 eV.", "A label such as Rh1 counts that element's sites, in the structure's order.", "The formation energy is relative to hcp Sc (ferromagnetic in r²SCAN, unlike the real metal; the moments lower that metal by about 40 meV per Sc atom), ω-Zr (lower in r²SCAN than its usual form) and fcc Rh.", "Our list of phases has no other structure of this formula, so none was compared."], "values": {"formation_energy_eV_per_atom": -0.874, "energy_above_hull_meV_per_atom": 12, "cohesive_energy_eV_per_atom": 6.2, "band_gap_eV": 0.0, "states_at_fermi_level_per_eV_per_atom": 0.64, "unenhanced_sommerfeld_coefficient_mJ_per_K2_per_mol_of_atoms": 1.51, "density_g_per_cm3": 9.57, "volume_Å3_per_atom": 16.09, "magnetic_order": "none", "dimensions_of_bonding": 3, "is_polar": false, "nearest_neighbours_Å": {"Sc–Rh": 2.63, "Zr–Rh": 2.68}, "neighbours": {"Sc": "8 Rh (4 at 2.63, 2 at 2.75 and 2 at 2.79 Å) and 4 Zr at 3.25 Å", "Zr": "10 Rh at 2.68 to 2.94 Å and 2 Sc at 3.25 Å", "Rh1": "2 Sc at 2.79 Å, 4 Zr at 2.79 Å and 6 Rh (2 at 2.81 and 4 at 3.00 Å) [cuboctahedron]", "Rh2": "1 Sc at 2.75 Å, 4 Zr (2 at 2.77 and 2 at 2.79 Å) and 7 Rh at 2.79 to 3.01 Å [cuboctahedron]", "Rh3": "2 Sc at 2.63 Å, 4 Zr at 2.68 to 2.94 Å and 7 Rh at 2.92 to 3.14 Å"}, "shortest_distances_of_other_pairs_Å": {"Zr–Zr": 3.61}, "lowest_mixture_of_other_formulas": [{"formula": "Zr3Rh5", "space_group": "Cmcm", "share_of_atoms": 0.5, "formation_energy_eV_per_atom": -0.865, "structure_is_from": "the Materials Project"}, {"formula": "ScRh", "space_group": "Pm-3m", "share_of_atoms": 0.25, "formation_energy_eV_per_atom": -1.075, "structure_is_from": "the Materials Project"}, {"formula": "ZrRh3", "space_group": "Pm-3m", "share_of_atoms": 0.25, "formation_energy_eV_per_atom": -0.74, "structure_is_from": "the Materials Project"}], "energy_above_that_mixture_meV_per_atom": 12}, "structure": {"cell": {"a": 5.57, "b": 10.932, "c": 4.228}, "sites": [["Sc", "2a", 0, 0, 0], ["Zr", "4h", 0.1605, 0.3553, 0.5], ["Rh", "2c", 0, 0.5, 0], ["Rh", "4g", 0.0899, 0.7527, 0], ["Rh", "4h", 0.1836, 0.109, 0.5]], "relaxed_in": "r²SCAN", "before_relaxation": {"source": "a guess, made by putting other elements into another crystal's structure, and relaxing or resizing it with learned potentials", "space_group": "Pbam", "cell": {"a": 5.577, "b": 10.89, "c": 4.229}, "sites": [["Sc", "2a", 0, 0, 0], ["Zr", "4h", 0.1568, 0.3553, 0.5], ["Rh", "2c", 0, 0.5, 0], ["Rh", "4g", 0.0997, 0.7522, 0], ["Rh", "4h", 0.1797, 0.1093, 0.5]]}}, "notes_on_the_results": {"notes": ["The relaxed crystal is itself among the listed phases, one built by analogy with a form of Zr₂Rh₅In.", "No lower state came from starting with parallel or opposed spins."]}, "run_times": {"relaxation_and_ground_state": ["The learned potential PET-MAD, first guess at the structure, which DFT may not use (16 atoms): 14 s on 4 vCPUs (Intel Xeon).", "r²SCAN single point, 3 runs (16 atoms): from 18 s (140 k-points, light settings) to 29 s (40 k-points, spin-polarised) on 4 vCPUs, summing to 69 s.", "r²SCAN single point, 10 runs: from 13 s (16 atoms, 140 k-points, spin-polarised, light settings) to 77 s (32 atoms, 80 k-points, spin-polarised, light settings) on 16 vCPUs, summing to 4.7 min.", "r²SCAN relaxation (16 atoms, 168 k-points, 5 steps): 12 s on 16 vCPUs (AMD EPYC).", "r²SCAN single point with band energies (16 atoms, 180 k-points, bands at 177 k-points): 15 s on 16 vCPUs (AMD EPYC).", "Together these used 87 vCPU-minutes."]}}